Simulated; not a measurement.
{"formula": "InSiSe3", "space_group": "C2/m", "property": "surface energy and band edges", "of": {"face": "(1 0 0)", "termination": "Se, with Se at 0.59 Å and InSi at 1.23 Å beneath it as cut"}, "method": {"name": "r²SCAN+rVV10 on a slab", "program": "dft"}, "notes": ["The cut breaks 5.2 In–Se (2.94 Å) bonds per nm², for the two new faces together.", "The slab is bare and stoichiometric. A learned potential (PET-OMat) chose its cut and starting positions, from which r²SCAN+rVV10 relaxed it."], "caution": "Some of these results are doubtful; see the notes after them.", "structure": {"cell": {"a": 13.063, "b": 3.724, "c": 10.424, "beta": 91.78}, "sites": [["In", "4i", 0.0912, 0, 0.4362], ["Si", "4i", 0.403, 0, 0.2054], ["Se", "4i", 0.1432, 0, 0.9197], ["Se", "4i", 0.3118, 0, 0.3888], ["Se", "4i", 0.4239, 0, 0.7574]], "relaxed_in": "r²SCAN+rVV10", "starting_structure": "a calculated one from the Alexandria database", "slab": {"atoms": 20, "thickness_A": 13.1, "surface_cell": {"a": 3.72, "b": 10.42, "gamma": 90.0}}}, "values": {"surface_energy_J_per_m2": null, "ionisation_energy_eV": null, "electron_affinity_eV": null}, "ground_state": {"method": "r²SCAN+rVV10", "program": "dft", "energy_above_hull_meV_per_atom": 112, "magnetic_order": "none"}, "notes_on_the_results": {"notes": ["More than 3.5 Å below the face, neighbouring atoms move 0.7 Å against each other as the slab relaxes, so it may no longer be a piece of this crystal. So its figures are unreliable, and none is given as a value.", "The remaining notes are on the crystal's structure and ground state.", "The crystal lies 112 meV per atom above another structure of this formula, one built by analogy with a form of InSiTe₃, in space group P-31m.", "At its size, the gap in r²SCAN+rVV10 is typically 20 to 40% too narrow, by our tests, and can be under half the real one."], "on_the_method": {"known_error": "None applies, since it gives no value."}}, "run_times": {"this_property": ["The learned potential PET-OMat, first guess at the structure, which DFT may not use (10 atoms): 9 s on 4 vCPUs (AMD EPYC).", "The learned potential PET-OMat, screening and relaxations of candidate slabs, 3 runs (at most 128 atoms): from 40 s (1 face) to 5.1 min (15 faces) on 16 vCPUs (AMD EPYC), summing to 6.5 min.", "r²SCAN+rVV10 relaxation in a fixed cell, 5 runs (cell with vacuum): from 16 s (20 atoms, 15 k-points, 4 steps) to 46 s (40 atoms, 10 k-points, 9 steps) on 16 vCPUs (AMD EPYC), summing to 2.3 min.", "r²SCAN+rVV10 single point, 3 runs (cell with vacuum): from 16 s (30 atoms, 18 k-points) to 26 s (40 atoms, 12 k-points) on 16 vCPUs (AMD EPYC), summing to 63 s.", "r²SCAN+rVV10 single point, 7 runs: from 14 s (10 atoms, 60 k-points) to 37 s (20 atoms, 12 k-points, cell with vacuum) on 4 vCPUs (AMD EPYC), summing to 2.6 min.", "r²SCAN+rVV10 single point with band energies, 2 runs (cell with vacuum): 33 s (30 atoms, 18 k-points, bands at 32 k-points) and 66 s (40 atoms, 12 k-points, bands at 24 k-points) on 16 vCPUs (AMD EPYC).", "r²SCAN+rVV10 single point with band energies, 2 runs (10 atoms, bands at 1 k-point): 10 s (36 k-points) and 15 s (80 k-points) on 4 vCPUs (AMD EPYC).", "HSE06 single point with band energies (10 atoms, 80 k-points, bands at 4 k-points): 42 s on 16 vCPUs (AMD EPYC).", "HSE06 single point, 2 runs (cell with vacuum): 35 s (20 atoms, 8 k-points) and 38 s (30 atoms, 4 k-points) on 16 vCPUs (AMD EPYC).", "Together these used 3.8 vCPU-hours.", "These runs were for 3 cuts of its faces together."]}}